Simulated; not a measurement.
{"property": "segregation of a dopant, solute or vacancy to a planar fault", "host": "Ag", "host_structure": "fcc", "fault": "intrinsic stacking fault on (1 1 1)", "guest": "Si on a site of Ag", "series": ["Guests on sites of Ag at the intrinsic stacking fault on (1 1 1) in fcc Ag"], "definition": "A segregation energy is that of the cell with the guest at a site, less that with it at the reference, 13.1 Å from the fault's middle. A negative one means that the fault binds the guest.", "method": "r²SCAN in VASP 6.6.1, with plane waves and PAW, in a fixed periodic cell of 132 sites, in which the faults lie 26 Å apart and the guest 10.1 Å from its images. The learned potential PET-MAD, which knows no charge, relaxed 15 starts, with the guest or its neighbours pushed off each site. r²SCAN relaxed every atom, from each ideal site, with no shake to break a start's symmetry. It took the PAW files Ag and Si, and our own optimiser moved the atoms. Any Bader charges are critic2's, on VASP's grid, and any moments are within the PAW spheres. The plane waves had a cutoff of 350 eV, with Gaussian smearing of 0.2 eV, and energies are taken to zero width. It was relaxed on 4×4×1 k-points, and its energy is on 6×6×2. Each final structure was run with and without spin, on the coarser mesh, and the lower state kept. PBEsol and RPBE repeated the main sites as single points on r²SCAN's structures, at 350 and 350 eV. The structures were scaled by 0.987 for PBEsol and 1.026 for RPBE, which brings the pure host to that functional's own volume. There is no spin–orbit coupling, and no vibration or temperature. Neighbours are listed out to 3.54 Å, or to 1.22 times the nearest one's distance if that is more. The clean fault's and the perfect crystal's values are from smaller cells, with their own meshes and cutoffs.", "known_errors": "No segregation energy has been checked directly. The changes that they imply in an intrinsic fault's energy missed their check against four measured alloys of Cu and Ag, with 5 to 10% of solute: all fell, as measured, but the median error was 75% (8 mJ/m²), and the three of Cu fell too far. Wider or longer cells, or denser k-meshes, moved the energies of ten substitutional solutes in nonmagnetic elemental metals by 0.005 eV (5%) on average, and at most by 0.02. Larger cells weren't tried in compounds. A search with three times the starts and no symmetry changed one of 13 cases drawn at random, none of them an interstitial, by over 0.01 eV. That was Ni in TiN, by 0.06, which can leave its site in several directions. A metal's expansion is an estimate, corrected by the finer mesh's stress and a guessed stiffness, and can differ by 0.05 Å from its relaxed structure's. Any checks and tests that are quoted were made in another program, our DFT code, on like cells. On six nonmagnetic solutes in metals, the two programs' segregation energies differed on average by 0.005 eV (6%) in r²SCAN, and 0.006 (9%) in PBEsol and RPBE.", "segregation_energy_on_the_site_nearest_the_fault's_middle_eV": {"r2SCAN": -0.035, "PBEsol": -0.059, "RPBE": -0.019}, "agreement": "The methods agree on the sign. They span 0.04, or 106% of their mean size.", "sites": [{"height_ang": -1.19, "segregation_energy_eV": {"r2SCAN": -0.035, "PBEsol": -0.059, "RPBE": -0.019}, "r2SCAN": {"without_the_guest": {"stacking": "hexagonal", "neighbours_ang": "9 Ag at 2.905, 3 Ag at 2.912"}, "neighbours_ang": "12 Ag at 2.875", "move_off_the_site_ang": 0.0, "bader_charge_e": 0.0, "segregation_on_the_coarser_mesh_eV": -0.037}}, {"height_ang": -3.57, "segregation_energy_eV": {"r2SCAN": -0.007, "PBEsol": -0.022, "RPBE": 0.001}, "r2SCAN": {"without_the_guest": {"stacking": "cubic", "neighbours_ang": "12 Ag at 2.905"}, "neighbours_ang": "12 Ag at 2.876", "move_off_the_site_ang": 0.0, "bader_charge_e": 0.0, "segregation_on_the_coarser_mesh_eV": 0.001}}, {"height_ang": -5.94, "segregation_energy_eV": {"r2SCAN": -0.001}, "r2SCAN": {"without_the_guest": {"stacking": "cubic", "neighbours_ang": "12 Ag at 2.904"}, "neighbours_ang": "12 Ag at 2.877", "move_off_the_site_ang": 0.0, "bader_charge_e": 0.0, "segregation_on_the_coarser_mesh_eV": 0.0}}, {"height_ang": -10.68, "segregation_energy_eV": {"r2SCAN": 0.0}, "r2SCAN": {"without_the_guest": {"stacking": "cubic", "neighbours_ang": "12 Ag at 2.904"}, "neighbours_ang": "12 Ag at 2.875", "move_off_the_site_ang": 0.0, "bader_charge_e": 0.0, "segregation_on_the_coarser_mesh_eV": 0.0}}, {"height_ang": -13.05, "role": "the reference", "stands_at_eV": 0.0, "r2SCAN": {"without_the_guest": {"stacking": "cubic", "neighbours_ang": "12 Ag at 2.904"}, "neighbours_ang": "12 Ag at 2.875", "move_off_the_site_ang": 0.0, "bader_charge_e": 0.0}}], "change_in_the_fault's_energy_for_each_percent_of_those_sites_mJ_per_m2": {"about": "It's an estimate for dilute guests spread at random, with no segregation. One part sums the energies on the 6 atomic planes of Ag nearest the fault, and is uncertain by about 0.7, from the reference alone. The other is from the clean fault's energies in our DFT code under biaxial strains of ±2%, as each per cent changes the lattice by −0.047%, taken as alike along all axes.", "r2SCAN": -2.0, "its_parts": {"from_the_sites": -1.9, "from_the_lattice": -0.1}}, "relaxation_volume_at_the_reference_from_the_cell's_pressure_r2SCAN_ang3": -2.4, "clean_fault_r2SCAN": {"energy_mJ_per_m2": 19.3, "expansion_along_the_normal_ang": 0.02, "volume_for_each_site_ang3": 17.33}, "perfect_crystal_r2SCAN": {"space_group": "Fm-3m (225)", "unstrained_cell_to_which_the_indices_refer": {"a_ang": 4.106, "b_ang": 4.106, "c_ang": 4.106, "alpha": 90.0, "beta": 90.0, "gamma": 90.0}, "bulk_modulus_at_fixed_shape_and_sites_GPa": 103}, "structures_r2SCAN": {"about": "The atoms are those nearest the guest, in Å from it, with z along the fault's normal.", "cell_ang": [[8.711, -5.029, 0.0], [0.0, 10.058, 0.0], [0.0, 0.0, 26.105]], "at_a_height_of_-1.19_ang": ["Si 0.000 0.000 0.000", "Ag 1.436 0.829 -2.347", "Ag 0.000 -1.658 -2.347", "Ag -1.436 0.829 -2.347", "Ag 1.437 0.830 2.348", "Ag 0.000 -1.660 2.348", "Ag -1.437 0.830 2.348", "Ag 1.435 2.494 -0.002", "Ag 2.877 -0.004 -0.002", "Ag -1.442 -2.489 -0.002", "Ag 1.442 -2.489 -0.002", "Ag -2.877 -0.004 -0.002", "Ag -1.435 2.494 -0.002", "Ag -2.917 -1.684 2.385", "Ag 2.917 -1.684 2.385", "Ag 0.000 3.368 2.385", "Ag -2.919 -1.685 -2.387", "Ag 2.919 -1.685 -2.387", "Ag 0.000 3.371 -2.387", "Ag 0.000 0.000 4.743", "Ag 2.895 3.350 -2.377", "Ag 4.349 0.832 -2.377", "Ag 4.352 2.513 -0.003", "Ag -1.454 -4.182 -2.377", "Ag 1.454 -4.182 -2.377", "Ag 0.000 -5.025 -0.003", "Ag -4.349 0.832 -2.377", "Ag -2.895 3.350 -2.377", "Ag -4.352 2.513 -0.003", "Ag -1.450 -0.837 -4.739"], "at_the_reference": ["Si 0.000 0.000 0.000", "Ag 1.436 0.829 -2.346", "Ag -1.436 -0.829 2.346", "Ag 1.436 -0.829 2.346", "Ag 0.000 -1.658 -2.346", "Ag 0.000 1.658 2.346", "Ag -1.436 0.829 -2.346", "Ag 1.438 2.491 0.000", "Ag 2.876 0.000 0.000", "Ag -1.438 -2.491 0.000", "Ag 1.438 -2.491 0.000", "Ag -2.876 0.000 0.000", "Ag -1.438 2.491 0.000", "Ag 2.918 1.685 2.383", "Ag -2.918 -1.685 -2.383", "Ag 0.000 -3.370 2.383", "Ag 2.918 -1.685 -2.383", "Ag -2.918 1.685 2.383", "Ag 0.000 3.370 -2.383", "Ag -4.348 -0.832 2.368", "Ag 2.895 3.350 -2.368", "Ag -2.895 -3.350 2.368", "Ag 4.348 0.832 -2.368", "Ag -1.453 -4.182 -2.368", "Ag 2.895 -3.350 2.368", "Ag 1.453 -4.182 -2.368", "Ag 4.348 -0.832 2.368", "Ag -4.348 0.832 -2.368", "Ag -1.453 4.182 2.368", "Ag -2.895 3.350 -2.368"]}, "run_times": ["r²SCAN relaxation of the perfect crystal, in VASP (1 atoms): 360 s on 16 vCPUs (AMD EPYC).", "r²SCAN relaxation of a fault, with single points of it and of the perfect crystal, in VASP (11 atoms): 1,872 s on 32 vCPUs (AMD EPYC).", "a search of a guest's sites and forms on the learned potential PET-MAD (132 atoms): 39 s on 16 vCPUs (Intel Xeon).", "r²SCAN runs of the wide cell without a guest, in VASP, 2 runs (132 atoms): 3,065 to 11,358 s each on 32 vCPUs (AMD EPYC, Intel Xeon).", "r²SCAN relaxation and single point of a guest at one site, in VASP, 5 runs (132 atoms): 3,169 to 5,788 s each on 32 vCPUs (AMD EPYC, Intel Xeon).", "PBEsol search for the perfect crystal's volume, in VASP (1 atoms): 79 s on 16 vCPUs (AMD EPYC).", "PBEsol single points on r²SCAN's structures, in VASP, 3 runs (132 atoms): 1,828 to 2,483 s each on 32 vCPUs (AMD EPYC).", "RPBE search for the perfect crystal's volume, in VASP (1 atoms): 108 s on 16 vCPUs (AMD EPYC).", "RPBE single points on r²SCAN's structures, in VASP, 3 runs (132 atoms): 2,941 to 3,187 s each on 32 vCPUs (AMD EPYC)."]}